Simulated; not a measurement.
{"material": "amorphous SiO₂/largely crystalline HfO₂ with an oxide layer of 50% Ge and 50% Mo", "family": "dipole layers between amorphous silica and largely crystalline hafnia", "design": {"dopant": "Mo", "codopant": "Ge", "share": 50}, "added_cations_1e14_per_cm2": {"Ge": 3.63, "Mo": 3.63}, "method": "Learned potentials made this structure. NEP89 quenched the two films, and PET-MAD relaxed them, and then, with every mass set to 25 u, melted the middle of the stack at 5000 K, held it at 3200 K for 4.5 ps, cooled it to 1400 K in 9 ps and then to 100 K, and relaxed it. r²SCAN at 500 eV (PAW, Γ point, dipole correction) then relaxed it for up to 12 steps, towards 0.12 eV/Å. Atoms tagged 0 stayed where the potentials put them, and those tagged 2 moved as one body. The undoped stacks' and crystalline oxides' values were calculated beforehand in the DFT code, with the same PAW files. A threshold shift is the vacuum step of a blank, which is the same stack with a layer of HfO₂, less this stack's.", "check_against_measurements": "This method missed its check: for six elements, differences between mean shifts were 0.32 V off, where 0.25 was allowed and predicting no change gives 0.44. That supports a large change's direction, and not its size. The other quantities are unchecked. No measured shift was compared for Ge. No measured shift was compared for Mo.", "limits": "There is no silicon channel, gate metal or fixed charge, and the layer was put at the interface by hand. The potentials have no explicit long-range electrostatics. PET-MAD's energies favour large dipoles more than r²SCAN's do, so it probably exaggerates differences between layers. The slab's free faces can set its gap. The melt's height is fixed by an assumed volume for each oxide, which the added thickness mostly repeats.", "note": "This is one small glass. Its step scatters from glass to glass by 0.6 to 1.2 V, depending on the layer, so only the mean of many is a prediction. A state's shares are as the DFT code divides it among the atoms, and another division would give other shares.", "zero_of_the_shifts": "The blank only adds HfO₂ to HfO₂, which should shift nothing, yet its vacuum step lies 0.26 ± 0.05 V from that of the stack with no layer, for an unknown cause. So the zero of these shifts is unsure by about that much, and those from the blank were mostly more negative than the measured ones.", "threshold_shift_of_all_cells_V": {"mean": -0.362, "standard_error": 0.067, "cells": 127, "mean_from_the_stack_with_no_layer": -0.097}, "r2SCAN": {"vacuum_step_hafnia_less_silica_eV": -1.562, "slab_gap_eV": 2.893, "highest_filled_state_shares": {"O": 0.95, "Si": 0.0, "Hf": 0.02, "Mo": 0.0, "Ge": 0.02}, "lowest_empty_state_shares": {"O": 0.39, "Si": 0.01, "Hf": 0.0, "Mo": 0.58, "Ge": 0.02}, "threshold_shift_V": 0.546, "largest_force_left_eV_per_angstrom": 0.084, "dopants": {"Ge": {"effective_coordination_number": 4.0, "oxygen_bond_angstrom": 1.758, "share_of_its_oxygens_on_Si": 0.06, "share_of_its_oxygens_on_Hf": 0.5}, "Mo": {"effective_coordination_number": 3.8, "oxygen_bond_angstrom": 1.786, "share_of_its_oxygens_on_Si": 0.19, "share_of_its_oxygens_on_Hf": 0.19}}, "Si_O_Si_bridges": 46, "oxygens_on_one_Si": 4, "O_O_bonds": 0}, "structure_from_the_learned_potentials": {"cell_angstrom": [10.5, 10.5, 30.0], "elements": "O Si O O O Si Si Si Si O O Si O O O O Si O O O O O O Si O Si O O O O O Si O O O O Si O O Si O O Si O Si Si O O O Si Si Si Si O Si Si O Si O O O Si Si O O O O O O O O O O Hf O O O Hf Hf Hf O O O Hf O O O O Hf Hf Hf Hf O Hf Hf O O O O O Hf Hf O O O Hf Hf Hf O O O O O O O Hf O O O O O O O Hf O O Hf Hf Hf O O Hf O O O O Hf O O O O O O Hf O O O Mo Ge O O O O O Mo O Ge O O O Ge O O O Ge O Mo O O Mo O O", "tags": "1001110111111100000110001101011101111010101110000101000111010000011100012222111221212111111121221122212122212222111211122112121221112211221122121111111111111111111111111111", "positions_angstrom": [[4.317, 9.652, 11.898], [4.524, 10.298, 5.795], [1.972, 4.996, 6.341], [3.326, 0.13, 9.714], [2.285, 4.045, 10.716], [4.619, 2.795, 11.908], [3.104, 3.962, 6.911], [0.457, 6.687, 12.235], [5.648, 9.095, 11.167], [0.995, 8.823, 9.999], [9.985, 6.156, 13.428], [0.697, 9.342, 11.525], [3.566, 1.61, 12.008], [7.583, 3.309, 10.521], [4.598, 0.019, 7.433], [3.506, 0.895, 5.132], [0.924, 6.164, 6.806], [7.426, 4.479, 6.188], [9.435, 8.549, 8.505], [8.87, 8.845, 17.606], [6.956, 9.966, 11.481], [1.912, 10.171, 6.736], [0.801, 6.593, 8.375], [9.848, 1.529, 6.139], [0.975, 8.172, 12.583], [6.882, 4.672, 13.805], [3.828, 8.836, 5.571], [8.54, 1.45, 12.062], [4.62, 3.964, 6.244], [3.875, 3.991, 12.748], [4.365, 5.797, 10.493], [0.061, 7.645, 9.37], [3.237, 8.404, 8.089], [6.056, 2.296, 12.39], [6.059, 5.23, 12.531], [1.826, 5.852, 12.379], [3.228, 0.212, 11.336], [7.57, 10.186, 7.388], [8.057, 3.758, 13.157], [2.565, 8.672, 6.615], [9.65, 9.693, 11.706], [9.697, 3.078, 6.546], [7.584, 2.722, 12.018], [5.859, 7.619, 11.714], [5.798, 6.115, 11.213], [2.15, 1.126, 6.015], [9.974, 0.565, 7.452], [9.91, 5.659, 6.422], [6.497, 2.114, 6.775], [3.671, 4.434, 9.918], [7.138, 0.727, 6.205], [8.418, 0.085, 11.229], [8.919, 4.444, 6.894], [8.658, 4.427, 8.512], [4.135, 9.626, 8.718], [7.334, 4.448, 9.422], [5.39, 9.051, 9.556], [2.341, 4.342, 12.322], [6.092, 4.233, 8.39], [1.704, 0.037, 11.814], [2.488, 2.455, 6.911], [8.942, 10.105, 8.27], [6.124, 3.7, 6.847], [1.508, 7.546, 6.132], [8.492, 1.073, 5.36], [7.01, 5.842, 10.167], [8.628, 0.35, 9.656], [10.226, 6.747, 10.739], [3.309, 4.565, 8.376], [6.03, 0.002, 5.259], [0.724, 1.404, 5.282], [4.709, 3.25, 10.348], [3.504, 2.735, 23.05], [5.254, 3.852, 23.332], [0.007, 5.262, 22.85], [5.247, 5.223, 24.8], [1.674, 4.113, 21.086], [6.984, 0.341, 20.759], [6.96, 5.561, 20.708], [7.007, 1.269, 24.441], [7.005, 0.012, 22.859], [10.298, 4.397, 18.964], [1.753, 10.473, 24.813], [5.268, 2.838, 19.417], [7.001, 7.986, 23.042], [5.324, 9.368, 21.158], [1.77, 9.41, 21.236], [0.22, 0.245, 16.625], [1.732, 8.269, 19.444], [3.507, 0.288, 20.771], [10.446, 5.501, 20.772], [1.908, 2.813, 19.38], [3.492, 5.263, 22.85], [8.594, 2.867, 19.385], [8.758, 3.851, 23.334], [8.751, 5.225, 24.802], [6.991, 4.206, 19.261], [5.203, 4.138, 21.162], [8.759, 10.473, 24.811], [5.254, 10.474, 24.814], [5.252, 9.104, 23.342], [3.465, 5.452, 20.709], [3.501, 0.011, 22.858], [3.476, 9.34, 19.348], [0.006, 2.736, 23.052], [3.498, 6.514, 24.435], [1.755, 3.853, 23.338], [0.031, 0.369, 20.79], [0.006, 0.013, 22.854], [0.0, 7.987, 23.045], [5.258, 2.416, 24.861], [1.747, 7.666, 24.865], [8.776, 6.66, 21.038], [7.034, 7.03, 19.247], [1.528, 2.699, 17.284], [3.506, 1.266, 24.441], [1.565, 5.45, 17.212], [1.774, 6.655, 20.73], [5.362, 8.621, 17.408], [1.757, 2.415, 24.868], [5.252, 7.663, 24.863], [7.411, 8.23, 15.617], [3.481, 4.218, 19.134], [6.999, 6.516, 24.43], [1.496, 3.541, 13.453], [6.997, 5.262, 22.846], [5.263, 8.207, 19.442], [8.752, 9.104, 23.338], [0.006, 1.264, 24.442], [1.34, 8.293, 17.434], [5.097, 6.647, 20.776], [8.715, 8.183, 19.627], [7.008, 2.737, 23.047], [8.748, 7.666, 24.862], [5.053, 5.511, 16.892], [5.252, 2.705, 17.375], [1.75, 9.104, 23.338], [3.5, 7.986, 23.051], [0.13, 2.476, 15.34], [0.012, 9.404, 19.45], [1.751, 5.224, 24.812], [8.756, 2.416, 24.868], [8.654, 9.403, 21.227], [0.0, 6.518, 24.435], [8.834, 4.126, 21.152], [3.472, 6.903, 18.682], [8.223, 8.038, 13.208], [6.997, 9.25, 16.983], [5.033, 3.864, 16.193], [5.938, 3.754, 14.745], [3.26, 4.19, 15.797], [2.718, 1.504, 14.954], [9.372, 6.053, 16.412], [8.885, 2.621, 17.402], [1.85, 2.904, 15.183], [3.22, 7.182, 15.754], [10.375, 5.686, 17.685], [5.24, 1.411, 21.005], [6.909, 0.319, 16.401], [7.004, 9.511, 19.15], [10.405, 1.867, 17.144], [0.066, 1.73, 19.115], [1.766, 1.439, 20.954], [7.503, 5.847, 14.676], [10.454, 9.06, 16.77], [10.054, 8.409, 15.185], [8.813, 7.184, 14.511], [10.346, 6.872, 19.062], [8.77, 1.42, 20.909], [3.286, 6.085, 16.997], [3.52, 1.657, 19.209], [6.952, 1.684, 19.224]]}, "structure_after_r2SCAN": {"cell_angstrom": [10.5, 10.5, 30.0], "elements": "O Si O O O Si Si Si Si O O Si O O O O Si O O O O O O Si O Si O O O O O Si O O O O Si O O Si O O Si O Si Si O O O Si Si Si Si O Si Si O Si O O O Si Si O O O O O O O O O O Hf O O O Hf Hf Hf O O O Hf O O O O Hf Hf Hf Hf O Hf Hf O O O O O Hf Hf O O O Hf Hf Hf O O O O O O O Hf O O O O O O O Hf O O Hf Hf Hf O O Hf O O O O Hf O O O O O O Hf O O O Mo Ge O O O O O Mo O Ge O O O Ge O O O Ge O Mo O O Mo O O", "tags": "1001110111111100000110001101011101111010101110000101000111010000011100012222111221212111111121221122212122212222111211122112121221112211221122121111111111111111111111111111", "positions_angstrom": [[4.332, 9.698, 11.905], [4.524, 10.298, 5.795], [1.972, 4.996, 6.341], [3.302, 0.113, 9.712], [2.198, 4.104, 10.688], [4.525, 2.836, 11.923], [3.104, 3.962, 6.911], [0.295, 6.687, 12.277], [5.647, 9.117, 11.166], [0.966, 8.793, 10.04], [9.757, 6.272, 13.467], [0.663, 9.33, 11.557], [3.486, 1.637, 11.971], [7.547, 3.387, 10.585], [4.598, 0.019, 7.433], [3.506, 0.895, 5.132], [0.924, 6.164, 6.806], [7.426, 4.479, 6.188], [9.435, 8.549, 8.505], [8.382, 8.989, 17.59], [6.951, 9.997, 11.451], [1.912, 10.171, 6.736], [0.801, 6.593, 8.375], [9.848, 1.529, 6.139], [0.884, 8.146, 12.613], [6.67, 4.727, 13.825], [3.828, 8.836, 5.571], [8.469, 1.508, 12.074], [4.62, 3.964, 6.244], [3.72, 3.999, 12.763], [4.288, 5.864, 10.469], [0.038, 7.63, 9.378], [3.237, 8.404, 8.089], [5.958, 2.32, 12.404], [5.926, 5.198, 12.464], [1.598, 5.766, 12.48], [3.209, 0.209, 11.334], [7.57, 10.186, 7.388], [7.875, 3.779, 13.279], [2.565, 8.672, 6.615], [9.637, 9.762, 11.747], [9.697, 3.078, 6.546], [7.491, 2.77, 12.074], [5.816, 7.633, 11.712], [5.734, 6.142, 11.175], [2.15, 1.126, 6.015], [9.974, 0.565, 7.452], [9.91, 5.659, 6.422], [6.497, 2.114, 6.775], [3.606, 4.485, 9.927], [7.138, 0.727, 6.205], [8.406, 0.139, 11.234], [8.919, 4.444, 6.894], [8.658, 4.427, 8.512], [4.135, 9.626, 8.718], [7.324, 4.473, 9.424], [5.387, 9.057, 9.557], [2.184, 4.293, 12.306], [6.092, 4.233, 8.39], [1.709, -0.015, 11.851], [2.488, 2.455, 6.911], [8.942, 10.105, 8.27], [6.124, 3.7, 6.847], [1.508, 7.546, 6.132], [8.492, 1.073, 5.36], [6.961, 5.88, 10.139], [8.645, 0.362, 9.657], [10.14, 6.744, 10.743], [3.309, 4.565, 8.376], [6.03, 0.002, 5.259], [0.724, 1.404, 5.282], [4.646, 3.317, 10.377], [2.998, 3.024, 23.068], [4.748, 4.141, 23.349], [-0.499, 5.551, 22.867], [4.741, 5.512, 24.818], [1.188, 4.388, 21.114], [6.49, 0.592, 20.764], [6.472, 5.818, 20.725], [6.501, 1.558, 24.459], [6.499, 0.301, 22.877], [9.887, 4.635, 19.0], [1.247, 10.762, 24.831], [4.772, 3.087, 19.423], [6.496, 8.275, 23.06], [4.829, 9.645, 21.175], [1.27, 9.685, 21.24], [-0.554, 0.525, 16.559], [1.246, 8.55, 19.455], [3.012, 0.559, 20.781], [9.972, 5.772, 20.79], [1.396, 3.069, 19.39], [2.986, 5.552, 22.868], [8.096, 3.122, 19.405], [8.252, 4.14, 23.352], [8.245, 5.515, 24.819], [6.486, 4.46, 19.283], [4.7, 4.41, 21.178], [8.254, 10.762, 24.829], [4.749, 10.763, 24.832], [4.746, 9.393, 23.359], [2.982, 5.71, 20.731], [2.995, 0.3, 22.875], [2.999, 9.599, 19.361], [-0.499, 3.025, 23.07], [2.992, 6.803, 24.453], [1.249, 4.142, 23.356], [-0.481, 0.638, 20.8], [-0.5, 0.302, 22.871], [-0.506, 8.276, 23.063], [4.752, 2.705, 24.879], [1.241, 7.955, 24.882], [8.306, 6.937, 21.052], [6.553, 7.265, 19.272], [1.062, 2.868, 17.313], [3.0, 1.556, 24.459], [1.165, 5.627, 17.262], [1.293, 6.927, 20.728], [4.929, 8.721, 17.391], [1.251, 2.705, 24.886], [4.746, 7.952, 24.881], [7.002, 8.379, 15.513], [2.997, 4.482, 19.138], [6.493, 6.805, 24.448], [1.329, 3.373, 13.338], [6.491, 5.551, 22.863], [4.79, 8.47, 19.453], [8.246, 9.393, 23.355], [-0.5, 1.554, 24.459], [0.87, 8.645, 17.45], [4.603, 6.92, 20.788], [8.223, 8.44, 19.645], [6.502, 3.026, 23.065], [8.242, 7.955, 24.88], [4.593, 5.662, 16.827], [4.785, 2.906, 17.387], [1.244, 9.393, 23.356], [2.994, 8.276, 23.069], [-0.293, 2.793, 15.339], [-0.5, 9.655, 19.469], [1.245, 5.513, 24.83], [8.25, 2.706, 24.886], [8.151, 9.676, 21.241], [-0.506, 6.807, 24.453], [8.335, 4.408, 21.153], [3.006, 7.154, 18.69], [8.01, 8.146, 13.126], [6.546, 9.352, 16.901], [4.619, 4.01, 16.139], [5.657, 3.89, 14.777], [2.843, 4.241, 15.71], [2.182, 1.45, 15.152], [9.026, 6.27, 16.386], [8.412, 2.979, 17.412], [1.47, 2.955, 15.154], [2.736, 7.384, 15.824], [9.971, 5.907, 17.703], [4.747, 1.682, 21.013], [6.398, 0.422, 16.34], [6.518, 9.744, 19.15], [9.9, 2.164, 17.124], [-0.457, 1.97, 19.121], [1.255, 1.71, 20.964], [7.223, 5.986, 14.622], [9.955, 9.326, 16.765], [9.66, 8.628, 15.176], [8.532, 7.321, 14.471], [9.878, 7.116, 19.051], [8.269, 1.697, 20.944], [2.868, 6.283, 17.056], [3.018, 1.921, 19.233], [6.471, 1.932, 19.234]]}, "run_times": ["melt and quench of 2 cells with the learned potential PET-MAD, 64 runs (172 atoms): 2,213 to 8,244 s each on 4 vCPUs (AMD EPYC, Intel Xeon).", "r²SCAN relaxation, 128 runs (172 atoms): 115 to 1,035 s each on 16 vCPUs (AMD EPYC, Intel Xeon).", "HSE06 single point, 4 runs (172 atoms): 483 to 725 s each on 16 vCPUs (AMD EPYC, Intel Xeon)."]}